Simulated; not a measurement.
{"material": "Cmcm LaRh(010) on Pnma Pd₃B(001)", "family": "joints between two conductors", "design": {"substrate": "Pd3B", "film": "LaRh", "fit": 1}, "method": "One abrupt interface between two stoichiometric slabs in vacuum, at 0 K, with the film strained to the substrate. Each crystal was relaxed beforehand in r²SCAN+rVV10 in VASP. The learned potential PET-MAD ranked its faces and endings, and with D3 chose the arrangement, and but for a ferromagnet set the film's thinning and inner displacements and each slab's far face, which DFT holds as they are. r²SCAN+rVV10 in our DFT code (PAW, 480 eV, dipole correction) relaxed up to 6 Å on each side of the interface, and the same atoms of each slab alone, for up to three pairs of endings. The values are those of the pair with the highest work of separation less what its two cuts cost in the potential.", "check_against_measurements": {"summary": "The works were compared with published values for 30 pairs. The 6 pairs of solid elements, whose values rest on estimated surface energies, were 0.27 J/m² off (root mean square), but the 24 of a metal on a carbide, nitride or boride, mostly measured as liquid drops and then raised by 28% (the median by which the solid metals' calculated surface energies exceed their liquids' measured surface tensions), were 1.3 J/m² too high on average, and their differences hardly beat predicting none (1.15 against 1.26 J/m²). The work functions of 41 faces, nearly all of elements, were 0.31 eV off, and 0.11 eV too low on average. Works between other compounds, and the distance, are unchecked. About a fifth of the library was added after this comparison: most of its magnets, ordered alloys and semimetals, every crystal of over 24 atoms, and those with Pr, Nd or a noble gas.", "properties": {"work of separation": {"bar": "missed, with an error in a change of 1.18 J/m², against a bar of 0.45 and 1.44 for predicting no change", "least_change_taken_as_resolved": "1.45 J/m²"}, "contact potential": {"bar": "missed, with an error in a change of 0.41 eV, against a bar of 0.30 and 0.82 for predicting no change", "least_change_taken_as_resolved": "0.45 eV"}}}, "warnings": ["Nothing tests whether the two crystals would react, or whether this interface could be grown. Other faces, endings or oxygen contents can give very different values."], "substrate": {"formula": "Pd3B", "space_group": "Pnma", "lattice_lengths_A": [5.474, 7.608, 4.852], "face": "(001)", "cells_in_the_ending": 1, "outer_planes_before_relaxing": "B, Pd₃ at 0.5 Å, Pd₃ at 1.3 Å, B at 1.8 Å", "bare_work_function_eV": 4.99}, "film": {"formula": "LaRh", "space_group": "Cmcm", "lattice_lengths_A": [3.966, 11.513, 4.098], "face": "(010)", "cells_in_the_ending": 1, "outer_planes_before_relaxing": "La, Rh at 0.6 Å, Rh at 2.6 Å", "bare_work_function_eV": 2.73}, "fit": "8 cells of LaRh(010) on 3 of Pd₃B(001), with [100] along [010], in 124.9 Å² and 184 atoms; the film is strained by +0.2% and −4.1% in the plane and +3.1% along its normal", "values": {"work_of_separation_J_per_m2": 2.43, "shortest_distance_across_A": 2.23, "contact_potential_eV": -2.26}, "standard_errors": {}, "definitions": {"work_of_separation_J_per_m2": "The energy to part the interface into two relaxed slabs, with the film still strained.", "shortest_distance_across_A": "The shortest distance between an atom of the substrate and one of the film.", "contact_potential_eV": "The film's work function less the substrate's, on the bare faces that join."}, "search": ["the learned potential PET-MAD, with D3's dispersion, relaxed 32 placings, and has a work of separation of 2.78 J/m² for this one", "Pd₃B ends, before relaxing and in one cell of its face, in B, Pd₃ at 0.5 Å, Pd₃ at 1.3 Å, B at 1.8 Å", "LaRh ends, before relaxing and in one cell of its face, in La, Rh at 0.6 Å, Rh at 2.6 Å"], "other_endings": [], "bonding": "shortest distance across 2.23 Å (Rh–B, the film's atom first); contacts within 1.17 times their covalent radii and 0.7 Å of both atoms' shortest: Rh–B 1.6 per nm² at 2.23 Å, La–Pd 19.2 per nm² at 2.56–3.52 Å, La–B 3.2 per nm² at 2.84–2.87 Å, Rh–Pd 9.6 per nm² at 2.85–3.13 Å", "structure": {"cell_A": [[0.0, 7.608, 0.0], [-16.421, 0.0, 0.0], [0.0, 0.0, 34.56]], "symbols": "B Pd Pd Pd Pd Pd Pd B B Pd Pd Pd Pd Pd Pd B B Pd Pd Pd Pd Pd Pd B B Pd Pd Pd Pd Pd Pd B B Pd Pd Pd Pd Pd Pd B B Pd Pd Pd Pd Pd Pd B B Pd Pd Pd Pd Pd Pd B B Pd Pd Pd Pd Pd Pd B B Pd Pd Pd Pd Pd Pd B B Pd Pd Pd Pd Pd Pd B B Pd Pd Pd Pd Pd Pd B B Pd Pd Pd Pd Pd Pd B B Pd Pd Pd Pd Pd Pd B B Pd Pd Pd Pd Pd Pd B B Pd Pd Pd Pd Pd Pd B La Rh Rh La La Rh Rh La La Rh Rh La La Rh Rh La La Rh Rh La La Rh Rh La La Rh Rh La La Rh Rh La La Rh Rh La La Rh Rh La La Rh Rh La La Rh Rh La La Rh Rh La La Rh Rh La La Rh Rh La La Rh Rh La", "substrate_atoms": 120, "positions_from_the_learned_potential_A": [[-10.54, 5.71, 6.65], [-7.98, 1.9, 6.57], [-6.51, 7.11, 6.58], [-6.51, 4.3, 6.57], [-9.2, 7.1, 7.2], [-9.2, 4.31, 7.2], [-10.73, 1.9, 7.37], [-7.67, 5.71, 7.77], [-8.88, 1.9, 8.39], [-5.72, 5.7, 8.88], [-7.26, 0.55, 8.99], [-7.26, 3.25, 8.99], [-9.98, 0.54, 9.7], [-9.98, 3.27, 9.7], [-8.44, 5.7, 9.77], [-6.08, 1.9, 10.22], [-10.34, 5.71, 10.86], [-8.0, 1.9, 11.31], [-6.46, 7.07, 11.39], [-6.46, 4.35, 11.39], [-9.19, 7.07, 12.1], [-9.19, 4.35, 12.1], [-10.73, 1.9, 12.18], [-7.58, 5.71, 12.6], [-8.79, 1.9, 13.28], [-5.72, 5.7, 13.82], [-7.22, 0.5, 13.81], [-7.22, 3.3, 13.81], [-9.99, 0.54, 14.49], [-9.99, 3.26, 14.49], [-8.5, 5.7, 14.58], [-6.1, 1.9, 14.99], [-10.4, 5.72, 15.67], [-7.98, 1.9, 16.01], [-6.37, 7.1, 16.54], [-6.37, 4.32, 16.53], [-9.24, 7.11, 16.96], [-9.25, 4.3, 16.96], [-10.6, 1.9, 16.99], [-7.81, 5.71, 16.52], [-5.07, 5.71, 6.65], [-2.5, 1.9, 6.57], [-1.04, 7.11, 6.58], [-1.04, 4.3, 6.57], [-3.72, 7.1, 7.2], [-3.73, 4.31, 7.2], [-5.25, 1.9, 7.37], [-2.19, 5.71, 7.77], [-3.4, 1.9, 8.39], [-0.24, 5.7, 8.88], [-1.78, 0.55, 8.99], [-1.78, 3.25, 8.99], [-4.51, 0.54, 9.7], [-4.51, 3.27, 9.7], [-2.96, 5.7, 9.77], [-0.61, 1.9, 10.22], [-4.87, 5.71, 10.86], [-2.53, 1.9, 11.31], [-0.98, 7.07, 11.39], [-0.98, 4.35, 11.39], [-3.73, 7.07, 12.12], [-3.73, 4.34, 12.12], [-5.26, 1.9, 12.22], [-2.15, 5.71, 12.63], [-3.35, 1.9, 13.28], [-0.29, 5.7, 13.8], [-1.79, 0.52, 13.86], [-1.79, 3.29, 13.86], [-4.51, 0.54, 14.57], [-4.51, 3.26, 14.57], [-2.98, 5.71, 14.61], [-0.68, 1.9, 14.98], [-4.85, 5.71, 15.78], [-2.4, 1.9, 16.23], [-0.91, 7.09, 16.55], [-0.91, 4.34, 16.54], [-3.6, 7.12, 16.92], [-3.6, 4.3, 16.92], [-5.33, 1.91, 17.02], [-2.14, 5.71, 17.72], [-16.01, 5.71, 6.65], [-13.45, 1.9, 6.57], [-11.99, 7.11, 6.58], [-11.99, 4.3, 6.57], [-14.67, 7.1, 7.2], [-14.67, 4.31, 7.2], [-16.2, 1.9, 7.37], [-13.14, 5.71, 7.77], [-14.35, 1.9, 8.39], [-11.19, 5.7, 8.88], [-12.73, 0.55, 8.99], [-12.73, 3.25, 8.99], [-15.46, 0.54, 9.7], [-15.46, 3.27, 9.7], [-13.91, 5.7, 9.77], [-11.55, 1.9, 10.22], [-15.82, 5.71, 10.86], [-13.48, 1.9, 11.31], [-11.93, 7.07, 11.39], [-11.93, 4.35, 11.39], [-14.68, 7.07, 12.1], [-14.68, 4.35, 12.1], [-16.23, 1.9, 12.21], [-13.09, 5.71, 12.59], [-14.31, 1.9, 13.29], [-11.21, 5.7, 13.72], [-12.73, 0.52, 13.77], [-12.73, 3.28, 13.77], [-15.48, 0.51, 14.52], [-15.48, 3.29, 14.52], [-14.02, 5.7, 14.6], [-11.56, 1.9, 15.0], [-15.91, 5.72, 15.78], [-13.39, 1.9, 16.04], [-11.88, 7.13, 16.27], [-11.88, 4.29, 16.26], [-14.59, 7.18, 17.09], [-14.59, 4.23, 17.09], [-16.0, 1.91, 16.8], [-13.32, 5.71, 16.53], [-14.32, 7.59, 27.99], [-12.27, 1.88, 27.4], [-14.32, 5.7, 25.35], [-12.27, 7.6, 24.82], [-14.3, 5.69, 22.28], [-12.16, 7.58, 21.69], [-14.28, 7.6, 19.94], [-12.63, 1.9, 18.83], [-10.21, 7.59, 27.99], [-8.17, 1.88, 27.4], [-10.22, 5.7, 25.35], [-8.16, 7.6, 24.82], [-10.21, 5.7, 22.26], [-8.15, 0.02, 21.62], [-10.28, 0.17, 19.49], [-8.14, 1.9, 18.86], [-6.11, 7.59, 27.99], [-4.06, 1.88, 27.4], [-6.11, 5.7, 25.35], [-4.06, 7.6, 24.82], [-6.13, 5.7, 22.33], [-4.03, 0.01, 21.65], [-6.05, 0.27, 19.5], [-3.71, 1.9, 19.17], [-2.0, 7.59, 27.99], [-16.38, 1.88, 27.4], [-2.0, 5.7, 25.35], [-16.37, 7.6, 24.82], [-2.04, 5.7, 22.17], [-0.08, 0.02, 21.7], [-2.05, 7.21, 19.35], [-0.14, 1.89, 19.29], [-14.32, 3.79, 27.99], [-12.27, 5.68, 27.4], [-14.32, 1.89, 25.35], [-12.27, 3.79, 24.82], [-14.28, 1.89, 22.25], [-12.17, 3.8, 21.69], [-14.3, 3.79, 19.94], [-12.05, 5.69, 19.09], [-10.21, 3.79, 27.99], [-8.17, 5.68, 27.4], [-10.22, 1.89, 25.35], [-8.16, 3.79, 24.82], [-10.21, 1.89, 22.11], [-8.17, 3.77, 21.62], [-10.29, 3.62, 19.49], [-8.15, 5.71, 19.36], [-6.11, 3.79, 27.99], [-4.06, 5.68, 27.4], [-6.11, 1.89, 25.35], [-4.06, 3.79, 24.82], [-6.11, 1.9, 22.16], [-4.04, 3.78, 21.65], [-6.07, 3.54, 19.51], [-4.55, 5.7, 19.25], [-2.0, 3.79, 27.99], [-16.38, 5.68, 27.4], [-2.0, 1.89, 25.35], [-16.37, 3.79, 24.82], [-2.04, 1.89, 22.33], [-0.1, 3.77, 21.71], [-2.04, 4.18, 19.34], [-16.12, 5.7, 19.19]], "relaxed_positions_A": [[-10.54, 5.71, 6.65], [-7.98, 1.9, 6.57], [-6.51, 7.11, 6.58], [-6.51, 4.3, 6.57], [-9.2, 7.1, 7.2], [-9.2, 4.31, 7.2], [-10.73, 1.9, 7.37], [-7.67, 5.71, 7.77], [-8.88, 1.9, 8.39], [-5.72, 5.7, 8.88], [-7.26, 0.55, 8.99], [-7.26, 3.25, 8.99], [-9.98, 0.54, 9.7], [-9.98, 3.27, 9.7], [-8.44, 5.7, 9.77], [-6.08, 1.9, 10.22], [-10.34, 5.71, 10.86], [-8.0, 1.9, 11.31], [-6.46, 7.07, 11.39], [-6.46, 4.35, 11.39], [-9.19, 7.06, 12.1], [-9.19, 4.35, 12.1], [-10.73, 1.9, 12.18], [-7.57, 5.71, 12.61], [-8.78, 1.9, 13.27], [-5.69, 5.71, 13.83], [-7.21, 0.5, 13.81], [-7.21, 3.3, 13.81], [-9.98, 0.55, 14.48], [-9.98, 3.26, 14.48], [-8.47, 5.71, 14.59], [-6.1, 1.9, 15.03], [-10.38, 5.71, 15.68], [-7.98, 1.9, 16.0], [-6.35, 7.11, 16.54], [-6.35, 4.3, 16.53], [-9.23, 7.12, 16.95], [-9.23, 4.29, 16.95], [-10.59, 1.9, 16.99], [-7.78, 5.71, 16.52], [-5.07, 5.71, 6.65], [-2.5, 1.9, 6.57], [-1.04, 7.11, 6.58], [-1.04, 4.3, 6.57], [-3.72, 7.1, 7.2], [-3.73, 4.31, 7.2], [-5.25, 1.9, 7.37], [-2.19, 5.71, 7.77], [-3.4, 1.9, 8.39], [-0.24, 5.7, 8.88], [-1.78, 0.55, 8.99], [-1.78, 3.25, 8.99], [-4.51, 0.54, 9.7], [-4.51, 3.27, 9.7], [-2.96, 5.7, 9.77], [-0.61, 1.9, 10.22], [-4.87, 5.71, 10.86], [-2.53, 1.9, 11.31], [-0.98, 7.07, 11.39], [-0.98, 4.35, 11.39], [-3.74, 7.07, 12.13], [-3.74, 4.35, 12.13], [-5.26, 1.9, 12.22], [-2.14, 5.71, 12.65], [-3.36, 1.9, 13.28], [-0.25, 5.71, 13.78], [-1.78, 0.52, 13.83], [-1.78, 3.29, 13.83], [-4.5, 0.55, 14.59], [-4.5, 3.25, 14.59], [-2.93, 5.71, 14.64], [-0.66, 1.9, 14.96], [-4.82, 5.71, 15.78], [-2.4, 1.9, 16.19], [-0.92, 7.08, 16.54], [-0.91, 4.33, 16.53], [-3.58, 7.14, 16.94], [-3.58, 4.28, 16.94], [-5.34, 1.9, 17.07], [-2.13, 5.71, 17.74], [-16.01, 5.71, 6.65], [-13.45, 1.9, 6.57], [-11.99, 7.11, 6.58], [-11.99, 4.3, 6.57], [-14.67, 7.1, 7.2], [-14.67, 4.31, 7.2], [-16.2, 1.9, 7.37], [-13.14, 5.71, 7.77], [-14.35, 1.9, 8.39], [-11.19, 5.7, 8.88], [-12.73, 0.55, 8.99], [-12.73, 3.25, 8.99], [-15.46, 0.54, 9.7], [-15.46, 3.27, 9.7], [-13.91, 5.7, 9.77], [-11.55, 1.9, 10.22], [-15.82, 5.71, 10.86], [-13.48, 1.9, 11.31], [-11.93, 7.07, 11.39], [-11.93, 4.35, 11.39], [-14.68, 7.06, 12.1], [-14.68, 4.35, 12.1], [-16.22, 1.9, 12.21], [-13.08, 5.71, 12.61], [-14.32, 1.9, 13.27], [-11.19, 5.71, 13.72], [-12.72, 0.53, 13.77], [-12.72, 3.27, 13.77], [-15.47, 0.51, 14.52], [-15.47, 3.3, 14.51], [-13.98, 5.71, 14.62], [-11.55, 1.9, 15.01], [-15.9, 5.71, 15.77], [-13.41, 1.9, 16.02], [-11.86, 7.14, 16.27], [-11.86, 4.27, 16.26], [-14.59, 7.18, 17.06], [-14.59, 4.24, 17.06], [-16.01, 1.9, 16.79], [-13.28, 5.71, 16.55], [-14.33, 7.59, 28.11], [-12.28, 1.88, 27.52], [-14.33, 5.7, 25.48], [-12.28, 7.6, 24.94], [-14.32, 5.7, 22.38], [-12.2, 7.6, 21.7], [-14.29, 7.62, 19.9], [-12.59, 1.9, 18.89], [-10.22, 7.59, 28.11], [-8.18, 1.88, 27.52], [-10.23, 5.7, 25.48], [-8.17, 7.6, 24.94], [-10.24, 5.7, 22.34], [-8.16, 0.02, 21.64], [-10.27, 0.13, 19.53], [-8.14, 1.9, 18.92], [-6.12, 7.59, 28.11], [-4.07, 1.88, 27.52], [-6.12, 5.7, 25.48], [-4.07, 7.6, 24.94], [-6.12, 5.7, 22.41], [-4.05, 0.01, 21.68], [-6.06, 0.26, 19.55], [-3.66, 1.9, 19.16], [-2.01, 7.59, 28.11], [-16.39, 1.88, 27.52], [-2.01, 5.7, 25.48], [-16.38, 7.6, 24.94], [-2.04, 5.7, 22.21], [-0.05, 0.01, 21.71], [-2.03, 7.22, 19.38], [-0.09, 1.89, 19.3], [-14.33, 3.79, 28.11], [-12.28, 5.69, 27.52], [-14.33, 1.9, 25.48], [-12.28, 3.8, 24.94], [-14.29, 1.9, 22.36], [-12.2, 3.8, 21.7], [-14.29, 3.78, 19.89], [-12.08, 5.7, 19.12], [-10.22, 3.79, 28.11], [-8.18, 5.69, 27.52], [-10.23, 1.9, 25.48], [-8.17, 3.8, 24.94], [-10.22, 1.9, 22.2], [-8.16, 3.78, 21.65], [-10.27, 3.66, 19.53], [-8.16, 5.7, 19.35], [-6.12, 3.79, 28.11], [-4.07, 5.69, 27.52], [-6.12, 1.9, 25.48], [-4.07, 3.8, 24.94], [-6.12, 1.9, 22.24], [-4.05, 3.79, 21.68], [-6.07, 3.54, 19.55], [-4.58, 5.7, 19.24], [-2.01, 3.79, 28.11], [-16.39, 5.69, 27.52], [-2.01, 1.9, 25.48], [-16.38, 3.8, 24.94], [-2.04, 1.9, 22.4], [-0.05, 3.78, 21.71], [-2.03, 4.19, 19.37], [-16.1, 5.7, 19.18]], "largest_force_eV_per_A": 0.032}, "run_times": ["structure search with the learned potential PET-MAD and D3 (184 atoms): 315 s on 16 vCPUs (AMD EPYC).", "r²SCAN+rVV10 relaxation of a slab in our DFT code, 2 runs (120 to 184 atoms): 119 to 656 s each on 16 vCPUs (AMD EPYC).", "r²SCAN+rVV10 single point of a slab in our DFT code, 2 runs (120 to 184 atoms): 117 to 454 s each on 16 vCPUs (AMD EPYC).", "r²SCAN+rVV10 relaxation of a slab in our DFT code (64 atoms): 314 s on 16 vCPUs (AMD EPYC).", "r²SCAN+rVV10 single point of a slab in our DFT code (64 atoms): 295 s on 16 vCPUs (Intel Xeon)."]}